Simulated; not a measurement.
{"formula": "Rb2Hg2SnI4", "space_group": "I4/mmm", "property": "orbital make-up of the electronic states", "method": {"name": "r²SCAN+rVV10, with Löwdin's projections of the states", "program": "our DFT code", "known_error": "In our tests on 61 crystals, our DFT code and VASP agreed within 0.05 eV on a centre and 1 point on a share nine times in ten, but another choice of orbitals often changes a share by 10 to 60% of itself, and typically moves a centre by 0.1 eV, or by 0.3 for an early metal's d and 0.7 for a metal's p."}, "notes": ["Our DFT code projects the states on free atoms' orbitals, made orthogonal by Löwdin's method, and our own script averages over energy, so counts and shares are approximate.", "A shell's centre is the mean energy of the middle 80% of its filled states, over all its element's atoms, and its marks are the means around their 10% and 90% points. Its count includes its share of the bonds, so a formally empty shell has one too.", "Energies are from the Fermi level, and states are counted down to −17 eV. A shell may have gaps between its marks, so its centre is a mean and needn't be a level. Weight in a distant band can pull a mark far out, and the centre too.", "Densities of states are of both spins, and are converged to about 5%, except beside narrow peaks and in dips. Those at the Fermi level are averaged over about 0.1 eV, so beside a steep edge they take in its tail.", "The empty d shell of Rb isn't projected on, though those of Ca, Sr and Ba are. So the other atoms' figures take in part of that weight, and can read up to about a fifth higher than they would beside one of those three.", "The rest of the states lies in shells that aren't named, such as most elements' outer s, or in no orbital, as between the atoms. Most metals' empty p shells aren't projected on, so their neighbours' counts and shares take in part of that weight.", "These states are calculated without spin–orbit coupling, which would split Hg 5d, I 5p, Rb 4p and Sn 5p."], "caution": "The crystal's structure or ground state is in some doubt; see the notes after the results.", "values": {"filled_shells": {"Rb 4p": {"electrons_per_atom": 6.0, "centre_eV": -11.85, "lower_mark_eV": -11.9, "upper_mark_eV": -11.8}, "Hg 5d": {"electrons_per_atom": 10.0, "centre_eV": -6.72, "lower_mark_eV": -7.3, "upper_mark_eV": -6.4}, "Sn 5s": {"electrons_per_atom": 1.9, "centre_eV": -6.5, "lower_mark_eV": -9.2, "upper_mark_eV": -0.9}, "Sn 5p": {"electrons_per_atom": 2.1, "centre_eV": null, "lower_mark_eV": null, "upper_mark_eV": -1.9}, "I 5p": {"electrons_per_atom": 5.5, "centre_eV": -2.83, "lower_mark_eV": -4.3, "upper_mark_eV": -1.9}}, "states_at_the_fermi_level_per_eV_per_atom": 0.051, "mean_states_per_eV_per_atom_in_ranges_from_the_fermi_level": {"−1.5 to 0 eV": 0.14, "−0.3 to 0 eV": 0.041, "0 to 0.3 eV": 0.069, "0 to 1.5 eV": 0.093}, "shares_at_the_fermi_level_percent": {"Sn 5p": 39, "I 5p": 21, "Sn 5s": 8, "Hg 5d": 1, "the rest": 32}, "states_at_the_fermi_level_per_eV_per_atom_of_its_element": {"Hg 5d": 0.002, "Sn 5s": 0.038, "Sn 5p": 0.18, "I 5p": 0.024}}, "structure": {"cell": {"a": 8.913, "c": 8.788}, "sites": [["Rb", "4d", 0, 0.5, 0.25], ["Hg", "4e", 0, 0, 0.3319], ["Sn", "2a", 0, 0, 0], ["I", "8h", 0.2461, 0.2461, 0]], "relaxed_in": "r²SCAN+rVV10", "starting_structure": "a calculated one from the Alexandria database"}, "ground_state": {"method": "r²SCAN+rVV10", "program": "our DFT code", "energy_above_hull_meV_per_atom": 40, "magnetic_order": "none"}, "notes_on_the_results": {"notes": ["Part of Sn 5p lies far down, among the s bands, which pull its lower mark down to −10.0 eV, and can pull its centre too, which comes out at −3.97 eV, so neither is given as a value.", "Within 1.5 eV of the Fermi level the density of states, per eV and atom and averaged over about 0.1 eV, is highest (0.26) at the lower end of that range. Within 1.5 eV of the Fermi level it is lowest (0.030) at −0.05 eV.", "The remaining notes are on the crystal's structure and ground state.", "The ground state's bands, in r²SCAN+rVV10, touch or overlap only slightly, and that functional can close a real gap."]}, "run_times": {"this_property": ["Our DFT code, r²SCAN+rVV10 single point with density of states (9 atoms, 6×6×6 k-mesh, 11×11×11 k-mesh for the density of states): 39 s on 16 vCPUs (Intel Xeon)."]}}